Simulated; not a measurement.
{"formula": "Li2CuF4", "space_group": "P4_122", "property": "Bader charges", "method": {"name": "r²SCAN+U (U = 3 eV on Cu), with Bader's analysis of the density", "program": "our DFT code", "known_error": "In our tests on over 100 crystals, our DFT code's and VASP's mean charges of an element differed by 0.01 e in the median, and by about 0.3 e at most, in perchlorates, where our DFT code's match a calculation with all the electrons."}, "notes": ["A Bader charge is not an oxidation state: in a salt it's usually smaller, and in an alloy it also counts how the atoms share the space.", "Our own script averages the atoms' charges, and gives any maximum of the density on a bond between two like atoms of a non-metal or metalloid to those atoms.", "The remaining notes are on the crystal's structure and ground state.", "In our tests on five chlorides and bromides, the gap in r²SCAN with a U was up to 1.5 eV too narrow. We have tested no fluoride, whose gap may be several eV too narrow.", "r²SCAN+U can choose the wrong magnetic order, or give one to a crystal that really has none."], "values": {"mean_charges_e": {"Li": 0.92, "Cu": 1.41, "F": -0.81}, "mean_basin_volumes_Å3": {"Li": 3.0, "Cu": 8.8, "F": 14.2}}, "structure": {"cell": {"a": 5.705, "c": 8.812}, "sites": [["Li", "4a", 0, 0.235, 0], ["Li", "4c", 0.2543, 0.2543, 0.375], ["Cu", "4b", 0.5, 0.2361, 0], ["F", "8d", 0.0072, 0.2543, 0.7592], ["F", "8d", 0.2558, 0.4711, 0.0045]], "relaxed_in": "r²SCAN+U (U = 3 eV on Cu)", "starting_structure": "a calculated one from the Alexandria database"}, "ground_state": {"method": "r²SCAN+U", "program": "our DFT code", "energy_above_hull_meV_per_atom": 3, "magnetic_order": "antiferromagnetic"}, "run_times": {"this_property": ["Our DFT code, r²SCAN+U single point with Bader charges (56 atoms, 96 k-points, spin-polarised): 1.8 min on 16 vCPUs (AMD EPYC)."]}}